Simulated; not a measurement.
{"formula": "C24H26Cd2N4O10", "space_group": "P-1", "property": "surface energy and band edges", "of": {"face": "(1 0 0)", "termination": "2 H (out of CH2), with H at 0.68 Å, CHN (out of C3HN) at 0.90 Å, C2H at 1.38 Å, 2 C (out of C3HN) at 1.69 Å, H at 2.28 Å, C (out of CH2) at 2.54 Å and HN at 2.73 Å beneath it as cut"}, "method": {"name": "r²SCAN+rVV10 on a slab", "program": "dft"}, "notes": ["The cut isn't flat, but goes round some atoms.", "The cut breaks only hydrogen bonds, 2.6 H···O (1.71 Å) per nm², for the two new faces together.", "The slab is bare and stoichiometric. A learned potential (PET-OMat) chose its cut and starting positions, from which r²SCAN+rVV10 relaxed it, with its middle held.", "The remaining notes are on the crystal's structure and ground state.", "The gap in r²SCAN+rVV10 is typically 20 to 30% too narrow, by our tests."], "caution": "Some of these results are doubtful; see the notes after them.", "values": {"surface_energy_J_per_m2": null, "ionisation_energy_eV": null, "electron_affinity_eV": null}, "structure": {"cell": {"a": 7.979, "b": 9.262, "c": 9.479, "alpha": 62.88, "beta": 92.73, "gamma": 85.02}, "sites": [["N", "2i", 0.0522, 0.285, 0.2156], ["N", "2i", 0.1795, 0.6862, 0.6749], ["H", "2i", 0.0466, 0.6043, 0.1006], ["H", "2i", 0.0161, 0.2471, 0.6651], ["H", "2i", 0.0755, 0.5474, 0.3061], ["H", "2i", 0.1276, 0.3699, 0.7981], ["H", "2i", 0.1611, 0.9771, 0.221], ["H", "2i", 0.1612, 0.3162, 0.1595], ["H", "2i", 0.1883, 0.881, 0.0152], ["H", "2i", 0.3734, 0.9571, 0.5438], ["H", "2i", 0.3451, 0.1137, 0.8924], ["H", "2i", 0.3761, 0.0361, 0.1007], ["H", "2i", 0.3944, 0.3936, 0.9809], ["H", "2i", 0.3923, 0.4544, 0.1104], ["H", "2i", 0.3563, 0.8291, 0.9248], ["Cd", "2i", 0.3761, 0.5852, 0.5731], ["C", "2i", 0.0128, 0.4478, 0.7883], ["C", "2i", 0.0126, 0.8612, 0.7303], ["C", "2i", 0.0437, 0.9943, 0.2669], ["C", "2i", 0.0503, 0.6144, 0.7492], ["C", "2i", 0.0552, 0.1312, 0.6681], ["C", "2i", 0.1603, 0.8426, 0.6617], ["C", "2i", 0.2051, 0.1144, 0.6016], ["C", "2i", 0.2587, 0.9698, 0.596], ["C", "2i", 0.3085, 0.2538, 0.5394], ["C", "2i", 0.3257, 0.8572, 0.0213], ["C", "2i", 0.387, 0.7126, 0.1804], ["C", "2i", 0.4046, 0.0095, 1.0024], ["O", "2i", 0.2667, 0.3716, 0.5691], ["O", "2i", 0.327, 0.404, 0.0599], ["O", "2i", 0.3368, 0.716, 0.302], ["O", "2i", 0.4309, 0.2451, 0.4628], ["O", "2i", 0.4888, 0.5967, 0.1829]], "relaxed_in": "r²SCAN+rVV10", "starting_structure": "a measured one from the Crystallography Open Database", "slab": {"atoms": 198, "thickness_A": 23.7, "surface_cell": {"a": 9.26, "b": 9.48, "gamma": 62.9}}}, "ground_state": {"method": "r²SCAN+rVV10", "program": "dft", "energy_above_hull_meV_per_atom": 116, "magnetic_order": "none"}, "notes_on_the_results": {"notes": ["More than 3.5 Å below the face, neighbouring atoms move 0.8 Å against each other as the slab relaxes, so it may no longer be a piece of this crystal. So its figures are unreliable, and none is given as a value."], "on_the_method": {"known_error": "None applies, since it gives no value."}}, "run_times": {"this_property": ["The learned potential PET-OMat, first guess at the structure, which DFT may not use (66 atoms): 43 s on 4 vCPUs (Intel Xeon).", "The learned potential PET-OMat, screening and relaxations of candidate slabs, 8 runs: from 10 s (at most 128 atoms) to 24 min (at most 200 atoms, 12 faces) on 16 vCPUs, summing to 61 min.", "r²SCAN+rVV10 relaxation in a fixed cell, 6 runs (cell with vacuum): from 81 s (132 atoms, 6 k-points, 16 steps) to 3.7 min (198 atoms, 4 k-points, 14 steps) on 16 vCPUs, summing to 15 min.", "r²SCAN+rVV10 single point, 17 runs: from 10 s (66 atoms, 36 k-points) to 10 min (198 atoms, 42 k-points, cell with vacuum) on 16 vCPUs, summing to 30 min.", "r²SCAN+rVV10 single point with band energies, 5 runs: from 10 s (66 atoms, 8 k-points, bands at 1 k-point) to 4.0 min (264 atoms, 6 k-points, bands at 14 k-points, cell with vacuum) on 16 vCPUs, summing to 9.6 min.", "HSE06 single point with band energies (66 atoms, 8 k-points, bands at 4 k-points): 24 s on 16 vCPUs (AMD EPYC).", "HSE06 single point, 2 runs (cell with vacuum): 89 s (198 atoms, 2 k-points) and 1.9 min (132 atoms, 4 k-points) on 16 vCPUs.", "Together these used 32 vCPU-hours.", "These runs were for 5 cuts of its faces together."]}}